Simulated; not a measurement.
{"formula": "YRhP", "space_group": "P-6m2", "property": "orbital make-up of the electronic states", "method": {"name": "r²SCAN, with Löwdin's projections of the states", "program": "our DFT code", "known_error": "In our tests on 61 crystals, our DFT code and VASP agreed within 0.05 eV on a centre and 1 point on a share nine times in ten, but another choice of orbitals often changes a share by 10 to 60% of itself, and typically moves a centre by 0.1 eV, or by 0.3 for an early metal's d and 0.7 for a metal's p."}, "notes": ["Our DFT code projects the states on free atoms' orbitals, made orthogonal by Löwdin's method, and our own script averages over energy, so counts and shares are approximate.", "A shell's centre is the mean energy of the middle 80% of its filled states, over all its element's atoms, and its marks are the means around their 10% and 90% points. Its count includes its share of the bonds, so a formally empty shell has one too.", "Energies are from the Fermi level, and states are counted down to −12 eV, or −17 for Y 4d and P 3p. A shell may have gaps between its marks, so its centre is a mean and needn't be a level. Weight in a distant band can pull a mark far out, and the centre too.", "Densities of states are of both spins, and are converged to about 5%, except beside narrow peaks and in dips. Those at the Fermi level are averaged over about 0.1 eV, so beside a steep edge they take in its tail.", "The rest of the states lies in shells that aren't named, such as most elements' outer s, or in no orbital, as between the atoms. Most metals' empty p shells aren't projected on, so their neighbours' counts and shares take in part of that weight.", "The d shell of Y is wide enough to take in part of the neighbours' states, so its weight in the filled states and at the Fermi level can be too high."], "caution": "The crystal's structure or ground state is in some doubt; see the notes after the results.", "values": {"filled_shells": {"Y 4d": {"electrons_per_atom": 1.9, "centre_eV": -2.81, "lower_mark_eV": null, "upper_mark_eV": -0.4}, "Rh 4d": {"electrons_per_atom": 8.4, "centre_eV": -2.72, "lower_mark_eV": -5.1, "upper_mark_eV": -0.8}, "P 3p": {"electrons_per_atom": 3.7, "centre_eV": -3.88, "lower_mark_eV": -5.6, "upper_mark_eV": -0.7}}, "states_at_the_fermi_level_per_eV_per_atom": 0.53, "mean_states_per_eV_per_atom_in_ranges_from_the_fermi_level": {"−1.5 to 0 eV": 0.81, "−0.3 to 0 eV": 0.59, "0 to 0.3 eV": 0.54, "0 to 1.5 eV": 0.45}, "shares_at_the_fermi_level_percent": {"Rh 4d": 38, "Y 4d": 29, "P 3p": 25, "the rest": 8}, "states_at_the_fermi_level_per_eV_per_atom_of_its_element": {"Y 4d": 0.45, "Rh 4d": 0.6, "P 3p": 0.4}}, "structure": {"cell": {"a": 4.031, "c": 3.953}, "sites": [["Y", "1a", 0, 0, 0], ["Rh", "1d", "1/3", "2/3", 0.5], ["P", "1f", "2/3", "1/3", 0.5]], "relaxed_in": "r²SCAN", "starting_structure": "a calculated one from the Alexandria database"}, "ground_state": {"method": "r²SCAN", "program": "our DFT code", "energy_above_hull_meV_per_atom": 44, "magnetic_order": "none"}, "notes_on_the_results": {"notes": ["Part of Y 4d lies far down, among the s bands, which pull its lower mark down to −8.1 eV, so that isn't given as a value.", "Within 1.5 eV of the Fermi level the density of states, per eV and atom and averaged over about 0.1 eV, is highest (1.19) at −1.30 eV. It stays above half of that from −1.63 to −0.12 eV, which reaches beyond those 1.5 eV. Within 1.5 eV of the Fermi level it is lowest (0.32) at +1.10 eV.", "The remaining notes are on the crystal's structure and ground state.", "Another structure of this formula, one built by analogy with a form of LaRhP, in space group I4_1md, lies 35 meV per atom below the crystal."]}, "run_times": {"this_property": ["Our DFT code, r²SCAN single point with density of states (3 atoms, 900 k-points, 6,137-point k-mesh for the density of states): 35 s on 4 vCPUs (Intel Xeon)."]}}